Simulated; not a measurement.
{"material": "amorphous Sb₂₂Te₄₀Se₃₈", "nominal_atomic_percent": {"Sb": 22.0, "Se": 38.0, "Te": 40.0}, "how_its_cells_were_made": "A learned potential (a NEP) cooled 6 melts of about 100 atoms (starting temperature 1200 K) at 0.7 K/ps, under 0.3 GPa, and another, PET-MAD, annealed them. VASP, in r²SCAN+rVV10 without spin, then relaxed each glass's atoms and volume at 0 K. The melts were cooled under a load, which was chosen to bring six trial glasses near their measured densities. So fast a quench leaves more disorder than a real glass has, and the composition may really crystallise or unmix.", "cell": "Number 6 of 6. One cell's values scatter about the glass's.", "atoms_in_the_cell": {"Sb": 22, "Se": 38, "Te": 40}, "structure": {"method": "A learned potential's quench, last relaxed in r²SCAN+rVV10 by our DFT code.", "cubic_cell_side_angstrom": 14.8, "positions_angstrom": {"Sb": [[2.57, 6.76, 6.24], [6.84, 0.18, 9.31], [14.77, 5.12, 4.32], [14.35, 2.54, 11.79], [12.68, 6.33, 12.01], [1.54, 6.48, 0.67], [3.13, 12.31, 0.36], [9.32, 13.69, 12.11], [12.3, 11.29, 11.06], [2.99, 1.63, 10.57], [6.58, 7.93, 5.32], [1.53, 5.45, 10.41], [13.49, 11.01, 7.15], [0.77, 9.12, 10.12], [1.66, 12.67, 10.16], [5.61, 10.55, 2.65], [9.22, 6.6, 3.77], [5.37, 4.44, 9.47], [11.13, 12.04, 4.23], [14.22, 1.32, 5.11], [10.12, 12.8, 8.03], [12.22, 12.97, 14.73]], "Se": [[14.63, 8.85, 5.18], [2.29, 8.69, 1.98], [6.34, 13.1, 11.08], [0.85, 14.34, 6.54], [0.46, 7.27, 12.18], [9.63, 11.29, 10.06], [4.48, 6.29, 11.26], [10.52, 10.69, 6.43], [3.86, 14.38, 8.87], [0.16, 11.23, 11.9], [10.28, 5.95, 1.49], [5.27, 10.16, 5.36], [0.72, 7.0, 8.09], [2.9, 14.42, 12.54], [1.87, 3.49, 12.46], [10.94, 5.91, 8.78], [11.91, 14.24, 12.48], [8.34, 0.83, 13.67], [0.47, 1.04, 9.89], [1.65, 4.51, 2.38], [0.83, 3.31, 6.03], [5.01, 7.12, 3.38], [1.27, 11.13, 8.03], [11.63, 14.75, 1.77], [4.82, 6.88, 7.42], [13.27, 4.95, 14.19], [3.1, 3.54, 8.64], [12.81, 12.92, 9.02], [9.44, 0.42, 9.97], [13.47, 12.73, 5.01], [11.72, 9.88, 2.83], [8.42, 9.03, 3.53], [5.54, 11.39, 14.57], [7.58, 12.25, 3.35], [13.84, 4.45, 10.06], [12.64, 3.73, 3.75], [3.5, 12.03, 2.9], [3.48, 10.99, 11.1]], "Te": [[11.84, 4.76, 6.05], [7.07, 12.63, 7.45], [6.85, 10.19, 9.04], [4.17, 1.05, 1.16], [9.11, 7.7, 8.31], [6.57, 1.45, 2.53], [9.65, 11.75, 0.08], [0.68, 13.98, 2.07], [0.15, 0.73, 14.67], [4.04, 3.6, 4.66], [8.07, 13.96, 0.92], [5.16, 8.64, 14.1], [12.78, 8.9, 9.5], [9.37, 2.41, 4.04], [14.31, 9.65, 2.7], [11.63, 7.32, 4.99], [5.84, 2.43, 11.48], [7.78, 7.39, 10.67], [5.84, 4.75, 2.92], [6.62, 14.26, 4.63], [1.57, 9.94, 14.57], [7.76, 8.35, 0.03], [11.64, 8.57, 13.84], [12.61, 2.03, 0.66], [4.17, 9.45, 9.16], [8.2, 3.85, 6.08], [10.14, 0.39, 5.86], [9.11, 9.27, 12.55], [5.4, 14.54, 13.0], [10.61, 3.84, 12.1], [12.27, 1.48, 7.19], [8.88, 3.95, 0.74], [9.83, 3.69, 9.46], [5.9, 2.35, 6.45], [8.09, 4.93, 13.05], [3.34, 14.72, 6.36], [2.41, 1.07, 3.3], [4.98, 5.58, 13.67], [2.44, 9.43, 5.28], [13.58, 7.09, 1.08]]}}, "density": {"method": "The volume that VASP's r²SCAN+rVV10 gave after the learned potential's quench.", "known_error": "It was about 4% under the measured density in 32 chalcogenide glasses and films.", "g_per_cm3": 5.52}, "thermal_conductivity": {"method": "Calculated by the harmonic theory of Allen and Feldman, in r²SCAN+rVV10 without spin, by our plane-wave PAW DFT code. That relaxed the cell's atoms again at its volume, to 0.003 eV/Å, and found its force constants by perturbation theory, at 300 eV and Γ. They were interpolated to 4×4×4 wavevectors. The long-ranged forces of the Born charges are left out in this cell, where the filled and empty levels at that k-point, which may be a defect's, lie within 0.5 eV, and the levels there are smeared by 0.05 eV. A mode's diffusivity sums its couplings to the others by the heat flux, and we gave that sum's delta function a Gaussian's standard deviation of 0.3 meV, which is four spacings of the lower half of the modes. The modes have Bose–Einstein statistics, and the structure is frozen at every temperature. Anharmonicity, the long free paths of sound waves, any electrons' heat and a film's interfaces are left out.", "known_error": "It usually reads low, and it failed its check on changes. For about 35 chalcogenide glasses and films at room temperature, it gave a median of about 0.75 of the measured value, and 0.6 to 1.15 for eight in ten. Most bulk selenides read about 0.7, as did Ge₂Sb₂Te₅, the best-measured film, while one laboratory's films and two Te-rich glasses mostly read high. It followed the changes among bulk Ge–Ga–Se glasses, but among like tellurides it did worse than assuming none. Other temperatures are unchecked, and many such glasses soften or crystallise below 600 K.", "at_300_k_w_per_m_k": 0.157, "along_x_y_and_z_at_300_k_w_per_m_k": [0.17, 0.157, 0.143], "by_temperature_w_per_m_k": {"100 K": 0.145, "150 K": 0.152, "200 K": 0.154, "250 K": 0.156, "300 K": 0.157, "400 K": 0.157, "500 K": 0.158, "600 K": 0.158}}, "run_times": ["r²SCAN+rVV10 relaxation, perturbation theory and Allen–Feldman sums in our DFT code (100 atoms): 3,043 s on 16 vCPUs (AMD EPYC)."]}